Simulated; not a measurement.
{"formula": "GaMo4S8", "space_group": "R3m", "property": "refractive index and optical absorption", "method": {"name": "r²SCAN by independent particles, moved to HSE06's gap, without excitons, local fields, phonons or spin–orbit coupling", "program": "dft", "known_error": "We have no test on magnets, and in our tests on 54 other crystals with direct gaps over 1.2 eV, it missed the refractive index measured below the gap by 3% on average."}, "notes": ["The onsets share the error of HSE06's gap. We have no test on such magnets, and in our tests on 44 magnetic insulators of 3d metals HSE06 missed the measured gap by 0.7 eV on average.", "Coordinates of k are in the reciprocal axes of the conventional cell.", "The remaining notes are on the crystal's structure and ground state.", "r²SCAN can choose the wrong magnetic order, or give one to a crystal that really has none."], "caution": "Some of these results are doubtful; see the notes after them.", "structure": {"cell": {"a": 6.962, "c": 16.763}, "sites": [["Ga", "3a", 0, 0, 0], ["Mo", "3a", 0, 0, 0.4031], ["Mo", "9b", 0.1959, 0.8041, 0.2012], ["S", "3a", 0, 0, 0.1365], ["S", "3a", 0, 0, 0.6323], ["S", "9b", 0.1793, 0.8207, 0.4583], ["S", "9b", 0.1803, 0.8197, 0.9572]], "relaxed_in": "r²SCAN", "starting_structure": "a calculated one from the Materials Project"}, "values": {"refractive_index_at_long_wavelengths": 3.34, "electronic_permittivity": 11.2, "refractive_index_at_589_nm": 3.61, "refractive_index_at_589_nm_by_polarisation": {"across c": 3.61, "along c": 3.63}, "birefringence_at_long_wavelengths": 0.002, "birefringence_at_589_nm": 0.013, "abbe_number": null, "onset_of_direct_absorption_at_1_per_μm_eV": 1.1, "onset_above_band_gap_eV": 0.1, "onset_of_direct_absorption_at_10_per_μm_eV": 1.35, "direct_absorption_at_589_nm_per_μm": 8.7, "efficiency_of_an_ideal_solar_cell_0.5_μm_thick_by_direct_absorption_percent": 21.4}, "ground_state": {"method": "r²SCAN", "program": "dft", "energy_above_hull_meV_per_atom": 0, "magnetic_order": "ferromagnetic", "kind_of_order_is_decided_in_this_method": false}, "notes_on_the_results": {"notes": ["Every transition is moved up by 0.67 eV, which makes the least direct gap 1.10 eV, as in HSE06. The band gap in HSE06 is 1.00 eV, and without phonons nothing is absorbed between the two.", "The transition across r²SCAN's least direct gap, at a point near k = (0.35, 0.3, 0.5), is weak: its Kane energy 2|p|²/m is 0.02 eV, as a mean over polarisations (0.02 across c and 0.01 along c). The first transition at that point whose mean Kane energy is 1 eV or more lies 2.51 eV higher.", "Up to 8 eV, the mean ε₂, smoothed, has 5 peaks, of which the lowest in energy and the most prominent are 3.7 at 1.4 eV, 10 at 3.4 eV, 13 at 4.5 eV and 14 at 6.5 eV.", "Light of 589 nm lies above the direct gap, so the index there is the real part of a complex one, which we haven't tested and which can change fast with the wavelength. The mean index rises by 0.4069 from 656 to 486 nm, for an Abbe number of 6.4, which doesn't count, since the crystal absorbs at or near those wavelengths.", "Sunlight (AM1.5G) offers 48.3 mA/cm² above the band gap of 1.00 eV, of which a film 500 nm thick on a mirror, with no reflection at its front, absorbs 33.3 by direct transitions. With only the radiative loss of a perfect absorber with that gap, a film's efficiency would be 21.4%. That is as uncertain as the absorption near the edge.", "The shift exceeds the gap that it corrects, so the strength of the absorption near the edge is uncertain. Where that absorption is strong, the index is uncertain too, even at long wavelengths. In a magnet one shift for all transitions is crude, and those within an ion's own shell, which colour many such crystals, are missing.", "HSE06 can hold up moments and open a false gap in a compound of a 4d or 5d metal that is really a metal, as many ruthenates and molybdates are.", "The remaining notes are on the crystal's structure and ground state.", "The magnetic order is undecided, since the lowest states are too close to rank with confidence.", "The gap depends on the order: in r²SCAN and on the same k-points, another state, with opposed spins and no net moment, has a gap that is 0.11 eV wider.", "In r²SCAN, a gap as narrow as this crystal's is often half the real one, or less."]}, "run_times": {"this_property": ["HSE06 single point with band energies (13 atoms, 3×3×3 k-mesh, bands at 4 k-points, spin-polarised): 45 s on 16 vCPUs (AMD EPYC).", "PBEsol+U single point (13 atoms, 16 k-points, spin-polarised): 9 s on 4 vCPUs (AMD EPYC).", "HSE06 single point (13 atoms, 3×3×3 k-mesh, spin-polarised): 50 s on 16 vCPUs (AMD EPYC).", "r²SCAN single point with independent-particle optics (13 atoms, 6×6×6 k-mesh, 67 empty bands, spin-polarised): 14 min on 4 vCPUs (AMD EPYC).", "r²SCAN single point with independent-particle optics (13 atoms, 6×6×6 k-mesh, 1 k-point for the optics, 36 empty bands, spin-polarised): 25 s on 16 vCPUs (AMD EPYC).", "Together these used 90 vCPU-minutes."]}}